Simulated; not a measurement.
{"formula": "LaMgNi2", "space_group": "Pnma", "property": "optical response and colour of a metal", "method": {"name": "r²SCAN", "program": "dft", "known_error": "In our tests on 21 metals, its reflectance near 633 nm missed the measured one by 4 percentage points in the median, but by 19 to 28 in copper, TiN and AuAl₂, and in an earlier test by 38 in VN."}, "notes": ["The spectrum is that of independent particles, without local fields or spin–orbit coupling. The free electrons' damping isn't calculated, but taken as 0.1 eV. The transitions between bands are smeared by 0.1 eV, and their lifetimes, which would smooth peaks and dips, are left out.", "A reflectance is a flat surface's at normal incidence, and the colour is that of its mirror reflection in daylight. They and ε are means over polarisations. The film is free-standing and has that mean ε, and the sunlight is AM1.5G. The sphere is far smaller than the wavelength, and a value for a range is a mean over photon energy.", "r²SCAN misplaces the f levels of La, so the transitions from or to them are unreliable.", "The lowest plasmon is taken as the first energy at which ε₁ rises through zero with an ε₂ under 2, or under 5 if that zero is sharp. The strongest peak of energy loss can lie far higher. Over 8 eV ε₁ often grazes zero, so the plasmon can be many eV wide, and another zero could have counted. Its energy hasn't been tested against measurement."], "structure": {"cell": {"a": 7.723, "b": 4.04, "c": 9.988}, "sites": [["La", "4c", 0.1463, 0.25, 0.1355], ["Mg", "4c", 0.4879, 0.25, 0.8935], ["Ni", "4c", 0.1571, 0.25, 0.8346], ["Ni", "4c", 0.2447, 0.25, 0.4215]], "relaxed_in": "r²SCAN", "starting_structure": "a calculated one from the Alexandria database"}, "values": {"unscreened_plasma_energy_of_free_electrons_eV": 2.6, "least_unscreened_plasma_energy_over_polarisations_eV": 2.43, "polarisation_of_plasmon_and_onset": "along b", "lowest_plasmon_eV": 11.14, "interband_onset_eV": null, "reflectance_percent": {"450 nm": 57, "550 nm": 58, "633 nm": 59, "650 nm": 59}, "permittivity_at_633_nm": {"ε1": -3.3, "ε2": 22}, "interband_ε2": {"0.5 eV": 62, "0.75 eV": 50, "1 eV": 41, "1.25 eV": 35, "1.5 eV": 27, "2 eV": 22, "3 eV": 13, "5 eV": 4.6}, "plasmonic_quality_−ε1/ε2_at_633_nm": 0.15, "colour_CIELAB": {"L*": 81, "a*": 0, "b*": 1, "C*": 1}, "sunlight_absorbed_by_an_opaque_piece_percent": 39, "daylight_through_a_10_nm_film_percent": 22, "width_of_hyperbolic_range_eV": 0.0, "absorption_of_a_small_sphere_in_water_um2_per_um3": {"400 to 700 nm": 16, "700 to 1350 nm": 4.5}, "mean_interband_ε2_from_800_to_2500_nm": 41}, "ground_state": {"method": "r²SCAN", "program": "dft", "energy_above_hull_meV_per_atom": 35, "magnetic_order": "none"}, "notes_on_the_results": {"notes": ["The free electrons' plasma energy is 2.60 eV (2.5 along a, 2.9 along b and 2.4 along c). The plasmon is given for light polarised along b, where the crystal conducts best. With the transitions between bands, the lowest plasmon lies at 11.14 eV, where that polarisation's ε₁ rises through zero and ε₂, with the free electrons' part, is 0.84.", "For light polarised along b, the ε₂ of the transitions between bands is already over 1 at 0.3 eV, the lowest energy that is looked at, so no onset is given. A clear window, in which it stays under 1 just above the plasmon, is looked for only where the plasmon lies under 5 eV.", "At 633 nm, by axis, ε is −4.7 + 19i along a, −7.2 + 22i along b and 2.1 + 27i along c. Depending on the polarisation, it reflects 58% along a, 62% along b and 57% along c, a contrast of 5 points.", "The absorption of a small sphere of it in water has no strong, clear peak between 0.5 and 5 eV, but rises to 119 μm² per μm³ by 5 eV. The sphere's plasmon needs ε₁ near −3.5 and a small ε₂.", "From 0.38 eV to 2.05 eV, ε₁ is negative for one polarisation and positive for another. But to count as hyperbolic it has to be larger in size than ε₂ in both, and no such range is 0.05 eV wide. Within that stretch it comes nearest at 1.21 eV, where ε is −4.3 + 36i along a, −16 + 41i along b and 12 + 33i along c."]}, "run_times": {"this_property": ["r²SCAN single point with independent-particle optics (16 atoms, 192 k-points, 96-point k-mesh for the optics, 294 bands, k·p interpolation between the k-points): 6.0 min on 4 vCPUs (AMD EPYC)."]}}